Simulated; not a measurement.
{"formula": "SrSnBr4", "space_group": "P2/m", "property": "electric field gradients and quadrupole couplings", "method": {"name": "r²SCAN+rVV10", "program": "dft", "known_error": "In our tests on 74 crystals, 83 quadrupole couplings of various elements lay typically 10% from the measured ones, and within 25% four times in five, though small ones can be far off."}, "notes": ["The gradients are for atoms at rest. Vzz is the tensor's principal value of largest size. A coupling is the size of eQVzz/h, for the isotope's tabulated quadrupole moment Q (Stone, IAEA, INDC(NDS)-0833, 2021). A site's number counts its element's sites in the structure's order.", "Spin–orbit coupling is left out, which can move the gradients at and beside Sn. In our tests it moved some heavy elements' by next to nothing, and Bi's in Bi₂Se₃ by over half.", "The remaining notes are on the crystal's structure and ground state.", "The gap of a halide in r²SCAN+rVV10 is typically 25 to 35% too narrow, by our tests."], "values": {"sites": {"Sr": {"Vzz_1e21_V_per_m2": 2.45, "asymmetry": 0.29, "isotope": "87Sr", "quadrupole_coupling_size_MHz": 18.1, "highest_NQR_line_MHz": 3.0}, "Sn": {"Vzz_1e21_V_per_m2": 2.54, "asymmetry": 0.04}, "Br1": {"Vzz_1e21_V_per_m2": -9.14, "asymmetry": 0.44, "Vzz_axis": "at 83° to its shortest bond (to Sn)", "isotope": "79Br", "quadrupole_coupling_size_MHz": 68.2, "highest_NQR_line_MHz": 35.2}, "Br2": {"Vzz_1e21_V_per_m2": 8.95, "asymmetry": 0.14, "Vzz_axis": "towards a neighbouring Sn", "isotope": "79Br", "quadrupole_coupling_size_MHz": 66.8, "highest_NQR_line_MHz": 33.5}}}, "structure": {"cell": {"a": 6.201, "b": 4.425, "c": 7.695, "beta": 90.26}, "sites": [["Sr", "1a", 0, 0, 0], ["Sn", "1f", 0, 0.5, 0.5], ["Br", "2m", 0.2574, 0, 0.3378], ["Br", "2n", 0.2592, 0.5, 0.8287]], "relaxed_in": "r²SCAN+rVV10", "starting_structure": "a calculated one from the Alexandria database"}, "ground_state": {"method": "r²SCAN+rVV10", "program": "dft", "energy_above_hull_meV_per_atom": 56, "magnetic_order": "none"}, "notes_on_the_results": {"notes": ["By Löwdin's projections, Br1's p orbital along the axis of Vzz holds 1.86 electrons, and the two across it 1.76 each on average; Br2's p orbital along the axis of Vzz holds 1.73 electrons, and the two across it 1.84 each on average. These counts move charge from anions to cations, so they compare only between sites with like neighbours, and to about 0.03 electron. In our tests an imbalance of under 0.2 electron followed the gradient poorly."]}, "run_times": {"this_property": ["r²SCAN+rVV10 single point with electric field gradients (6 atoms, 180 k-points): 18 s on 4 vCPUs (Intel Xeon).", "r²SCAN+rVV10 single point (6 atoms, 180 k-points): 23 s on 4 vCPUs (Intel Xeon).", "Together these used 2.7 vCPU-minutes."]}}